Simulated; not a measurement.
{"formula": "IrWO6", "space_group": "P2_1/c", "property": "lattice thermal conductivity", "of": {"temperature_K": 300}, "method": {"name": "the phonons' Boltzmann equation with three-phonon, four-phonon and isotope scattering but none by electrons or spins, and wave-like tunnelling between branches, on forces from r²SCAN", "program": "The DFT code, phono3py 4.13 and FourPhonon 1.3, with our own scripts for the force constants", "known_error": "In our test on six metals, against the lattice's part in published calculations that have the electrons' scattering, three came within 15% and three were about 2 to 4 times too high, and four carbides and nitrides that we checked for their high values were 4 to 9 times too high."}, "notes": ["The crystal is taken as perfectly ordered, and any mixing of its elements on one kind of site, as in a solid solution, would usually lower the conductivity, and greatly if their masses differ widely.", "The conductivity is a mean over directions, for the perfect lattice as it is at 0 K, whether or not that survives to this temperature.", "The force constants were fitted to the forces in 84 randomly displaced supercells, without the long-range forces of Born charges, which need a gap.", "The forces are those of the antiferromagnetic state that was calculated, at 0 K. Heat that the spins carry is left out, and so is their scattering of phonons. That scattering would lower the lattice's part, above all where the spins are disordered.", "In r²SCAN the crystal has no gap, or one of under 0.1 eV. Heat that electrons carry, which is most of a good metal's, is left out, and so is their scattering of phonons. In our test, InAs, InSb and black phosphorus, whose calculated gaps are under 0.1 eV, came within 13% of their measured conductivities. Cu, TiC and θ-TaN came within 15% of the lattice's part in published calculations that have that scattering, but W was 4 times as high. Al was about 2 to 3.5 times as high as published even without it. TiN, HfN, TaC and NbC, which were checked for their high values, were 4 to 9 times as high as published lattice parts.", "The strongest bonds set the cubic forces' share, which says little of a loosely held atom.", "The carriers' medians are weighted by the heat that each mode carries, and that of the free path needn't be the product of the other two. These medians follow whichever modes still carry the heat, so more scattering can raise them.", "Branches are counted from the lowest at each wavevector.", "The phonons' mesh has 405 wavevectors, and a listed mode's share of the heat is that of all its equivalent wavevectors together. The modes nearest Γ also stand for the longer waves that the mesh misses, so their shares, and those of the lowest frequencies, depend on the mesh.", "Tunnelling between branches is in the conductivity, and is left out of the shares of the heat and of the medians.", "The grains' walls are taken to scatter every phonon. The values by axis within one grain have the bulk crystal's tunnelling.", "The heat capacity and the diffusivity too are the vibrations' alone.", "The supercells' electrons are smeared by 0.2 eV, which weakens any anomaly that comes from the Fermi surface.", "Wavevectors q are in the reciprocal axes of the conventional cell.", "The values leave out spin–orbit coupling.", "The remaining notes are on the crystal's structure and ground state.", "Without a U, r²SCAN can turn an insulating oxide or halide with moments into a metal.", "The magnetic orders were compared without spin–orbit coupling, which is strong on Ir, and can change which is lowest.", "r²SCAN can give a metal moments that are too large, or that the real one lacks, and can choose the wrong order."], "values": {"conductivity_W_per_m_K": 14, "conductivity_by_axis_W_per_m_K": {"a": 13, "b": 14, "c": 15}, "principal_conductivities_W_per_m_K": [13, 14, 16], "isotopically_pure_conductivity_W_per_m_K": 14, "conductivity_in_100_nm_grains_W_per_m_K": 11, "conductivity_by_axis_within_one_100_nm_grain_W_per_m_K": {"a": 10, "b": 11, "c": 12}, "frequency_below_which_heat_is_carried_in_100_nm_grains_cm-1": {"50%": 99, "90%": 233}, "percent_of_heat_by_the_lowest_three_branches_in_100_nm_grains": 43, "lattice_thermal_diffusivity_mm2_per_s": 6.0, "isochoric_heat_capacity_MJ_per_m3_K": 2.39, "heat_carriers": {"median_free_path_nm": 18, "median_speed_km_per_s": 4.3, "median_lifetime_ps": 4.0, "percent_of_heat_capacity_that_carries_half_the_heat": 5.3}, "frequency_below_which_heat_is_carried_cm-1": {"50%": 92, "90%": 204}, "percent_of_heat_by_frequency_cm-1": {"0 to 50": 17, "50 to 100": 42, "100 to 150": 23, "150 to 200": 7, "200 to 250": 3, "250 to 300": 3, "over 300": 4}, "percent_of_heat_by_branch": {"1": 21, "2": 16, "3": 14, "4": 11, "5": 10, "6": 8, "7 to 48": 20}, "modes_that_carry_the_most_heat": [{"branch": 1, "at": "q = (0, 1/9, 0)", "equivalent_wavevectors": 2, "frequency_cm-1": 20, "speed_km_per_s": 2.8, "lifetime_ps": 180, "percent_of_heat": 1.7}, {"branch": 1, "at": "q = (0, 0, 1/5)", "equivalent_wavevectors": 2, "frequency_cm-1": 23, "speed_km_per_s": 2.5, "lifetime_ps": 180, "percent_of_heat": 1.6}, {"branch": 1, "at": "q = (1/9, 1/9, −1/45)", "equivalent_wavevectors": 4, "frequency_cm-1": 30, "speed_km_per_s": 2.6, "lifetime_ps": 75, "percent_of_heat": 1.1}, {"branch": 2, "at": "q = (1/9, 1/9, −1/45)", "equivalent_wavevectors": 4, "frequency_cm-1": 39, "speed_km_per_s": 4.5, "lifetime_ps": 24, "percent_of_heat": 1.1}, {"branch": 2, "at": "q = (0, 0, 1/5)", "equivalent_wavevectors": 2, "frequency_cm-1": 24, "speed_km_per_s": 2.5, "lifetime_ps": 100, "percent_of_heat": 0.9}, {"branch": 2, "at": "q = (0, 1/9, 1/5)", "equivalent_wavevectors": 4, "frequency_cm-1": 42, "speed_km_per_s": 4.6, "lifetime_ps": 18, "percent_of_heat": 0.9}, {"branch": 2, "at": "q = (1/9, 1/9, −2/9)", "equivalent_wavevectors": 4, "frequency_cm-1": 40, "speed_km_per_s": 4.5, "lifetime_ps": 16, "percent_of_heat": 0.8}, {"branch": 3, "at": "q = (0, 1/9, 0)", "equivalent_wavevectors": 2, "frequency_cm-1": 32, "speed_km_per_s": 4.8, "lifetime_ps": 25, "percent_of_heat": 0.7}], "heat_capacity_weighted_anharmonic_linewidth_percent_of_frequency": 1.7, "cubic_forces_at_classical_thermal_displacements_percent_of_harmonic": 14, "four_phonon_percent_of_heat_carrying_phonons_scattering": 7, "tunnelling_percent_of_conductivity": 5}, "structure": {"cell": {"a": 5.217, "b": 5.268, "c": 9.097, "beta": 125}, "sites": [["Ir", "2a", 0, 0, 0], ["W", "2d", 0.5, 0, 0.5], ["O", "4e", 0.1821, 0.2118, 0.4724], ["O", "4e", 0.3046, 0.0077, 0.2494], ["O", "4e", 0.2613, 0.7106, 0.4722]], "relaxed_in": "r²SCAN", "starting_structure": "a calculated one from the Alexandria database"}, "ground_state": {"method": "r²SCAN", "program": "dft", "energy_above_hull_meV_per_atom": 113, "magnetic_order": "antiferromagnetic"}, "notes_on_the_results": {"notes": ["The direction of the lowest principal value lies 5° from a.", "The conductivity would be 8% higher without four-phonon scattering, and unchanged in the relaxation-time approximation.", "Our own correction for the longest sound waves, which phono3py's mesh samples poorly, gives 6% of the conductivity.", "Tunnelling isn't calculated again for the mean values without four-phonon scattering, with one isotope of each element and in grains, but is held at 0.67 W/(m K).", "By the fitted force constants, the lowest optical mode at Γ is 45 cm⁻¹, with 59% of its kinetic energy on W and 39% on Ir; and the lowest mode of the waves that double the cell, at q = (0, 0, 1/2), is 47 cm⁻¹, moving the atoms mostly along a, with 47% of its kinetic energy on W, 40% on Ir and 13% on O. But a separate calculation by frozen waves gave 26 cm⁻¹ for the lowest optical mode at Γ. So at least one of the two calculations is off there, and the conductivity may be too.", "A separate calculation of its harmonic spectrum, by frozen waves, found no imaginary mode at its own wavevectors.", "The remaining notes are on the crystal's structure and ground state.", "Spin–orbit coupling takes the ground state's density of states at the Fermi level from 0.15 to 0.20 per eV per atom."]}, "run_times": {"this_property": ["Drawing of randomly displaced supercells: 2 s on 4 vCPUs (AMD EPYC).", "r²SCAN single point, 90 runs (spin-polarised): from 53 s (64 atoms, 24 k-points) to 3.8 min (80 atoms, 24 k-points) on 16 vCPUs, summing to 2.6 h.", "phono3py and FourPhonon, phonon Boltzmann transport with three-phonon scattering and randomly sampled four-phonon processes, after a fit of force constants to given forces (16 atoms, 405 three-phonon q-points): 3.2 min on 16 vCPUs (Intel Xeon).", "Together these used 42 vCPU-hours."]}}